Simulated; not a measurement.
{"defect": "a dangling bond on Si, backed by three O", "passivant": "F", "place": "5.9 Å into the amorphous SiO₂ from interface 1, Si(001) under nitrided SiO₂", "stack": "nitrided SiO₂ on Si(001)", "series": ["one dangling bond's passivants (at H148, a dangling bond on Si, backed by three O) in a stack of nitrided SiO₂ on Si(001), by the passivant", "F on the dangling bonds in a stack of nitrided SiO₂ on Si(001)"], "model": "The clean cell has 262 atoms and is 12.2 × 12.2 Å in the plane. It repeats 18 Å of Si and 12 Å of amorphous SiO₂, with no vacuum. In the plane the Si has r²SCAN's lattice constant (a = 5.444 Å). The film is one small, fully bonded network of about 2.3 g/cm³, which stands in for the glass. It has six N atoms near interface 1 and three near interface 2, but its band edges and permittivity are taken as the pure oxide's. The channel's atoms with one, two and three bonds to O or N number 4, 4 and 2 at interface 1, and 4, 6 and 1 at interface 2. The cell is one of 48 networks that were annealed by switching bonds under a model of springs, with five H atoms on chosen sorts of site. The learned potential PET-MAD relaxed the lowest, and r²SCAN chose among eight for a low energy, a clean gap, a small field in the channel and a usual density. The cell was aged until 47 anneals and pushes with PET-MAD proposed nothing that r²SCAN put 0.01 eV lower. r²SCAN then relaxed its atoms and its period. A real interface has many local structures, and this is only one.", "method": "Plane-wave PAW DFT in our DFT code, with waves that fade out about a cutoff of 510 eV and end at 561, the one k-point (¼, ¼, ¼) and 0.01 eV of Gaussian smearing. The meta-GGA r²SCAN and the screened hybrid HSE06 each relaxed all the atoms, at a fixed lattice. The learned potential PET-MAD, which knows no charge, relaxed 11 starts of the bare defect and 40 with the passivant, and proposed their forms. Rough neutral single points, and then the relaxed states' orbitals, suggested which charges could be stable with the Fermi level between about -1.6 and 2.7 eV on HSE06's scale below. No charge past ±4 was tried, nor past ±2 in a cell that differs from the clean one only by an O atom or an added H. r²SCAN relaxed the likeliest forms, and any that were built by rule, with the charge +1, 0 or −1 when bare and 0 with the passivant. In each charge that the passivated one held, it also relaxed any new form among the lowest two that another learned potential found from those forms and 32 or more distortions. For the passivated defect that search had two rounds, whose starts and forms are counted together, repeats included. The second had more and other distortions, and handed up to twice as many forms to r²SCAN. HSE06 relaxed the lowest of them, and further starts. Each charge's lowest state was then solved again with a free spin and a search for lower electronic states. A charge counts only if it stays at the defect, and its periodic images are removed by this study's own solution of Komsa and Pasquarello's model for layered dielectrics. The single points are only of the charges that HSE06 holds. So small a cell can't show a shallow level. A layer's band edges are calculated apart, in the same functional on a k-mesh, and lined up by the potential at its inner atoms. They are the bulk material's, and lack a thin layer's confinement, though a monolayer's are those of the lone sheet. A crystal's have r²SCAN's shift from spin–orbit coupling, which nothing else has, and a glass's lie in the tails of its bands. No energy has vibrations or temperature.", "known_errors": "Against 10 measured activation energies of H₂'s reaction with dangling bonds and of the H's loss, with zero-point terms, HSE06 was 0.35 eV off on average (16% of their size). That missed our marks, but beat predicting no change between like cases. The others' mean misses were: HISS 0.36 eV (17%), r²SCAN 0.39 eV (18%). At the Si and Ge of a channel, its barriers counted from H₂ in the gas were on average 0.33 eV too low (21%), and its energies to free an H atom 0.48 eV too high (18%). Some of the measured barriers count from H₂ dissolved in the oxide, which could move that first error by 0.1 eV (6%) either way. Those are all in Si, SiGe, SiC or SiO₂, and no other material's, passivant's or step's energy was checked. r²SCAN's anharmonic X–H stretches were on average 2.6% from 12 measured ones, some of them on free surfaces. That failed our check, as it did no better between like cases than predicting no change. Against 10 measured levels of dangling bonds at Si and SiC under SiO₂, HSE06 was 0.58 eV off on average (28% of the gap). That failed our check, as it did no better between like cases than predicting no change. On Si its +1/0 levels were on average 0.31 eV too low (28%), and its 0/−1 levels 0.13 eV too high (12%). On SiC those of a C adatom over a second-layer C, which may not be the measured centre, were 2.01 eV too high (62%). Against 46 measured levels of main-group defects in bulk crystals, placed in the middle of such stacks' channels, HSE06 gave a value for 43, and was 0.13 eV off on average (7% of the gap). That missed our marks, but beat predicting no change between like cases. Against 24 measured levels of transition metals placed likewise, HSE06 was 0.18 eV off on average (13% of the gap). That passed our check. Against 9 measured levels in insulators, which are less surely assigned, HSE06 gave a value for 7, and was 0.54 eV off on average (8% of the insulator's calculated gap), mostly too low. That missed our marks, but beat predicting no change between like cases. Against 36 measured valence offsets at insulators, HSE06 was 0.73 eV off on average (36% of their size), mostly too low. That missed our marks, but beat predicting no change between like cases. HSE06's isotropic hyperfine couplings were a median of 22% from 9 measured ones. That missed our marks, but beat predicting no change between like cases. A 4×4 k-mesh moved r²SCAN's formation energies of seven defects by up to 0.03 eV (about 1%) in a stack on Si that is 12 Å wide, and a Si vacancy's by 0.18 eV (about 5%) in one of 11 Å. The search for forms had one round unless the method says two, and it can miss a lower one, above all in a glass. After one round, a harder search put some charge over 0.1 eV lower in r²SCAN in 18 of 70 random defects, by 0.55 eV on average (19% of those formation energies) and up to 1.3. After two, a third round did so in 8 of 50 others, by 0.47 eV on average (23% of those formation energies) and up to 1.0. A state with fewer than two unpaired electrons had our DFT code's light search for lower electronic states, and its standard one lowered none of 180 such states. In 139 defects, VASP's r²SCAN levels on the same structures differed by 0.02 eV on average (0.8% of the first layer's HSE06 gap). In 73 cases drawn at random, a wider search from another seed found a passivated form over 0.1 eV lower in r²SCAN for 21, by up to 3.44 eV (74% of its binding energy). In 69 cases, VASP's r²SCAN binding energy on the same structures differed by 0.03 eV on average (0.5%).", "notes": ["The stack was built round an H atom at this site, so a larger passivant may have less room than one that was there as the insulator grew.", "In each charge the search preferred forms in which the passivant stays as a cap on that atom. One with other bonds can be lower.", "The lone interstitial: In HSE06's charge −1 it brings the new bond Si169–F263.", "Bare: The defect may have further levels in its own layer's wider gap, since a charge whose orbital lies in the bands of Si can't be kept on it here.", "Bare: At a level outside the gap of Si, one of the two charges would in time give its carrier to those bands. It stays at the defect here, since this thin cell's gap is wider or its own atoms hold it.", "With the passivant: No other charge was run, as no form had an orbital at the defect that could take one in that range. This cell can't show a shallow level.", "With the passivant: The defect may have further levels in its own layer's wider gap, since a charge whose orbital lies in the bands of Si can't be kept on it here."], "conventions": "Edges, levels and orbitals count from each functional's own valence edge of Si, where that layer comes nearest to the bare defect, though a lone interstitial inside that layer counts from the edge at its own place. A built-in field makes that edge vary with depth, which moves any energy that changes the charge. A binding energy is what it takes to remove the passivant, and a reaction energy is negative where passivation gives energy off. An energy at an edge or at mid-gap has the Fermi level there in Si, and each defect in its lowest held charge. Atoms keep their numbers in the clean stack, added ones follow those, and z runs across the layers. Each near atom is at its periodic image nearest the defect, so a bond may cross the cell's edge. An IAO charge is an atom's charge in our DFT code's intrinsic atomic orbitals.", "band_edges_eV": {"HSE06": {"Si": {"valence": 0.0, "conduction": 1.13}, "amorphous SiO₂": {"valence": -3.78, "conduction": 3.69}}, "HISS": {"Si": {"valence": 0.0, "conduction": 1.41}, "amorphous SiO₂": {"valence": -4.28, "conduction": 4.26}}, "TASK": {"Si": {"valence": 0.0, "conduction": 1.0}, "amorphous SiO₂": {"valence": -3.59, "conduction": 4.91}}, "r²SCAN": {"Si": {"valence": 0.0, "conduction": 0.76}, "amorphous SiO₂": {"valence": -3.2, "conduction": 3.16}}, "G₀W₀ from HSE06, in the bulk crystal, on HSE06's scale, with no like correction to the defect's levels": {"known_error": "G₀W₀'s edges aren't shown to be better than the hybrids'. It has no vertex terms or vibrations, its gap of Si is 1.41 eV, or 26% over the 1.12 measured at room temperature, and a start from r²SCAN made seven crystals' gaps 6 to 15% narrower.", "Si": {"valence": -0.55, "conduction": 0.86}}}, "binding_energy_eV": {"against a free F atom": {"with both in charge 0": {"HSE06": 6.66, "HISS": 6.82, "r²SCAN": 6.81}, "at the valence edge": {"HSE06": 6.48, "HISS": 6.44, "r²SCAN": 6.81}, "at mid-gap": {"HSE06": 6.66, "HISS": 6.82, "r²SCAN": 6.81}, "at the conduction edge": {"HSE06": 6.66, "HISS": 6.82, "r²SCAN": 6.81}}, "against interstitial F, as found at one place 5.5 Å into the amorphous SiO₂": {"at the valence edge, where HSE06 gives that the charge −1": {"HSE06": 4.18, "r²SCAN": 3.97}, "at mid-gap, where HSE06 gives that the charge −1": {"HSE06": 3.79, "r²SCAN": 3.59}, "at the conduction edge, where HSE06 gives that the charge −1": {"HSE06": 3.23, "r²SCAN": 3.21}}}, "reaction_energy_at_mid-gap_eV": {"exchanging atoms with F₂ molecules": {"HSE06": -5.88, "HISS": -6.18, "r²SCAN": -5.96}, "from HF, giving off 1/2 H₂": {"HSE06": -2.98, "HISS": -3.14, "r²SCAN": -3.14}}, "effect on the gap of Si": {"bare, it has a deep level in the gap; with the passivant, it is neutral across the gap": ["HSE06", "HISS"], "bare, it is neutral across the gap; with the passivant, it is neutral across the gap": ["r²SCAN"]}, "lowest_held_charges_as_the_Fermi_level_rises_through_that_gap": {"bare": {"HSE06": ["+1", "0"], "HISS": ["+1", "0"], "TASK": ["0"], "r²SCAN": ["0"]}, "passivated": {"HSE06": ["0"], "HISS": ["0"], "r²SCAN": ["0"]}}, "charge_transition_levels_eV": {"bare": {"+1/0": {"HSE06": 0.18, "HISS": 0.38, "TASK": -0.12, "r²SCAN": -0.2}, "0/−1": {"HSE06": 1.85, "HISS": 2.24, "TASK": 1.85, "r²SCAN": 1.53}}, "passivated": "No deep level was found."}, "agreement_of_the_functionals": {"spread_of_the_binding_energy_at_mid-gap": "0.16 eV, or 2% of HSE06's binding energy", "all_give_the_reaction_with_the_elements_one_sign": true, "all_give_one_effect_on_the_gap": false}, "bare_at_mid-gap_in_HSE06": [{"charge": "0", "net_spin_moment_mu_B": 1, "atoms": [{"atom": "Si147", "bonds_angstrom": {"O196": 1.635, "O199": 1.637, "O206": 1.639}, "bond_angles_degrees": [102.9, 113.1, 113.6], "iao_charge": 1.37, "iao_charge_in_the_clean_stack": 1.58}], "largest_move_of_a_host_atom_angstrom": {"within 5 Å": 0.06, "beyond": 0.05}, "hirshfeld_spins": {"Si147": 0.62}, "hyperfine_couplings_MHz": [{"atom": "Si147", "isotope": "Si-29", "isotropic": -1101.6, "principal_values": [-1214.5, -1045.4, -1044.9]}, {"atom": "O206", "isotope": "O-17", "isotropic": -75.4, "principal_values": [-101.0, -63.3, -61.8]}, {"atom": "O196", "isotope": "O-17", "isotropic": -61.9, "principal_values": [-85.7, -50.5, -49.5]}, {"atom": "O199", "isotope": "O-17", "isotropic": -51.9, "principal_values": [-76.5, -40.1, -39.1]}], "localised_orbitals": [{"eV": -0.68, "spin": "up", "filling": 1.0, "share_on_the_near_atoms": 0.95, "largest_shares": {"Si147": 0.57, "O206": 0.1, "O196": 0.09, "O199": 0.09}}], "included_correction_for_periodic_images_eV": 0.0}], "passivated_in_HSE06": [{"charge": "0", "net_spin_moment_mu_B": 0, "atoms": [{"atom": "F263", "bonds_angstrom": {"Si147": 1.576}, "iao_charge": -0.54}, {"atom": "Si147", "bonds_angstrom": {"F263": 1.576, "O196": 1.611, "O199": 1.611, "O206": 1.614}, "bond_angles_degrees": [105.0, 106.2, 106.2, 106.6, 115.7, 116.4], "iao_charge": 1.89, "iao_charge_in_the_clean_stack": 1.58}], "new_bonds_angstrom": {"Si147–F263": 1.58}, "largest_move_of_a_host_atom_angstrom": {"within 5 Å": 0.17, "beyond": 0.09}, "included_correction_for_periodic_images_eV": 0.0, "near_atoms_angstrom": {"F263": [0.5, -0.33, 0.51], "Si147": [-0.5, 0.33, -0.51], "O206": [-0.84, 1.78, 0.12], "O199": [0.24, 0.33, -1.94], "O196": [-1.75, -0.68, -0.65], "Si176": [1.58, 1.12, -2.37], "Si159": [-2.09, -2.26, -0.76], "O249": [0.09, 0.27, 3.23], "Si156": [-0.44, 3.09, 1.01], "O211": [1.27, -2.95, 0.8], "O248": [2.86, 0.56, -1.56], "O190": [2.38, -0.58, 2.26], "O253": [-1.31, -3.08, 0.39], "O200": [1.34, 2.6, -1.73], "O227": [1.35, -2.59, -1.88], "O238": [-0.41, -2.26, 2.73], "Si183": [-0.15, -3.27, 1.52], "Si179": [-0.98, -0.92, 3.39], "Si161": [1.68, 0.47, 3.25]}}], "run_times": ["r²SCAN relaxation in our DFT code, 19 runs (261 to 263 atoms): 54 to 830 s each on 16 vCPUs (AMD EPYC, AMD EPYC 9755, Intel Xeon, Intel Xeon 6975P-C).", "search of the defect's forms with the learned potential PET-MAD, 5 runs (261 to 263 atoms): 182 to 500 s each on 16 vCPUs (AMD EPYC, Intel Xeon).", "r²SCAN single point with a search for lower states in our DFT code, 6 runs (261 to 263 atoms): 105 to 1,019 s each on 16 vCPUs (AMD EPYC, AMD EPYC 9755, Intel Xeon 6975P-C).", "r²SCAN rough single points on the proposed forms in our DFT code, 6 runs (261 to 263 atoms): 65 to 449 s each on 16 vCPUs (AMD EPYC, Intel Xeon, Intel Xeon 6975P-C).", "HSE06 relaxation in our DFT code, 4 runs (261 to 262 atoms): 18 to 27 s each on one H200.", "HSE06 single point with a search for lower states in our DFT code, 4 runs (261 to 262 atoms): 33 to 48 s each on one H200.", "HISS single point with a search for lower states in our DFT code, 4 runs (261 to 262 atoms): 49 to 62 s each on one H200.", "TASK single point with a search for lower states in our DFT code, 4 runs (261 to 262 atoms): 126 to 253 s each on 16 vCPUs (AMD EPYC).", "relaxations with a learned potential, and not DFT, 4 runs (262 to 263 atoms): 6 to 13 s each on one shared H100.", "HSE06 relaxation in our DFT code, 2 runs (262 to 263 atoms): 314 to 633 s each on 16 vCPUs (Intel Xeon).", "HSE06 single point with a search for lower states in our DFT code, 2 runs (262 to 263 atoms): 1,566 to 2,013 s each on 32 vCPUs (AMD EPYC 9755, Intel Xeon).", "HISS single point with a search for lower states in our DFT code (262 atoms): 1,525 s on 32 vCPUs (AMD EPYC 9755)."]}